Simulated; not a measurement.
{"material": "amorphous Ta₇₁Hf₂₁Nb₈ oxide", "family": "optical oxide films and glasses", "design": {"base": "Ta", "second": "Hf", "second_percent": 21, "third": "Nb", "third_percent": 8, "fourth": null, "fourth_percent": 0}, "nominal_atomic_percent": {"Hf": 6.19, "Nb": 2.36, "O": 70.54, "Ta": 20.91}, "method": "One cell of this glass, which learned potentials quenched from the melt and DFT then relaxed. One cell's values scatter about the glass's. Springs kept the hot anions from pairing. So fast a quench leaves more disorder than a real glass has, and the composition may really crystallise or unmix. VASP then calculated the cells in r²SCAN+rVV10 at one k-point, without spin. A cell counts as relaxed if no force is over 0.15 eV/Å. A learned potential proposes how the ions follow a strain or a field, and directions in which it slides are pinned. That can leave one cell's modulus a fifth too high. The moduli are Voigt's averages, an upper bound. Neighbours are counted within 1.32 times the cation's usual distance to its three nearest anions, and their means are over the cations. The mean bond length averages each kind of bond's median. The formation energy is from the elements' crystals and molecules, whose runs had their own cutoff and k-meshes, with no correction. The electrons' responses are plain r²SCAN's. The spectrum is of independent electrons on a finer mesh, with the empty bands raised by HSE06's shift. Tauc's line is fitted where α is 30,000 to 200,000 per cm, and no gap is given where it ends well below the cells' lowest transitions. The index is at 633 nm, from ε∞ in a finite field, with that spectrum's dispersion.", "check_against_measurements": {"summary": "Against measurements on dense films and bulk glasses of oxides and oxynitrides, this method's mean error, and its root-mean-square error in a change, were: density 1% low and 5% (45 cases); Young's modulus 18% low and 21% (29 cases); index 1% high and 3% (34 cases); dielectric constant κ 3% low and 37% (76 cases); Tauc gap 13% low and 23% (31 cases, and 1 with no value). Over amorphous materials of all sorts, they were 1% high and 2% for 50 bond lengths, and 1% high and 13% for 53 coordination numbers. No formation energy or thermal conductivity was compared.", "properties": {"density": {"bar": "met", "least_change_taken_as_resolved": "12%"}, "Young's modulus": {"bar": "missed, with an error in a change of 21% (23% among films), against a bar of 11% and 64% for predicting no change", "least_change_taken_as_resolved": "26%"}, "refractive index": {"bar": "missed, with an error in a change of 4.1% among films, against a bar of 3.5% and 19% for predicting no change", "least_change_taken_as_resolved": "7%"}, "dielectric constant κ": {"bar": "missed, with an error in a change of 37% (45% among films), against a bar of 15% and 90% for predicting no change", "least_change_taken_as_resolved": "57%"}, "Tauc gap": {"bar": "missed, with an error in a change of 23%, against a bar of 9% and 39% for predicting no change", "least_change_taken_as_resolved": "26%"}, "mean bond length": {"bar": "missed, with an error in a change of 2.7% among films, against a bar of 2% and 22% for predicting no change", "least_change_taken_as_resolved": "4%"}, "mean coordination number": {"bar": "missed, with an error in a change of 13% (15% among films), against a bar of 10% and 69% for predicting no change", "least_change_taken_as_resolved": "17%"}}}, "atoms_in_the_cell": {"Hf": 6, "Nb": 2, "O": 72, "Ta": 22}, "density_g_per_cm3": 7.582, "youngs_modulus_gpa": 92.714, "mean_coordination": 5.7, "mean_bond_length_angstrom": 1.992, "formation_energy_ev_per_atom": -3.113, "bulk_modulus_gpa": 71.208, "shear_modulus_gpa": 36.132, "failures": [], "structure_from_the_learned_potential": {"cubic_cell_side_angstrom": 11.258, "positions_angstrom": {"Hf": [[0.857, 4.57, 7.84], [7.294, 3.361, 8.42], [3.683, 4.734, 1.704], [6.401, 1.53, 1.928], [3.102, 2.397, 7.494], [7.859, 9.588, 1.986]], "Nb": [[0.313, 1.708, 10.073], [9.138, 3.484, 5.831]], "O": [[9.807, 0.711, 9.463], [10.637, 11.224, 5.791], [5.536, 0.803, 0.157], [5.458, 9.26, 7.268], [2.202, 6.609, 9.86], [6.373, 8.77, 0.638], [1.81, 2.185, 0.01], [8.02, 3.449, 10.275], [6.554, 1.571, 8.073], [6.321, 6.46, 5.264], [6.945, 7.328, 7.78], [5.586, 4.421, 8.697], [3.267, 0.054, 0.039], [0.316, 11.075, 3.324], [10.878, 5.134, 9.302], [9.682, 6.911, 3.445], [8.882, 5.498, 5.839], [4.539, 2.697, 1.527], [10.357, 3.833, 4.031], [0.76, 5.914, 4.373], [0.949, 2.61, 8.594], [4.34, 9.259, 10.357], [1.081, 6.522, 7.439], [2.227, 3.816, 6.14], [10.419, 2.174, 2.055], [10.8, 9.407, 9.448], [5.603, 5.474, 1.755], [11.195, 11.155, 0.38], [7.975, 6.133, 11.19], [9.153, 2.88, 7.556], [3.968, 2.164, 9.34], [10.97, 8.747, 4.997], [11.07, 7.261, 10.721], [10.465, 3.057, 10.659], [8.386, 2.0, 4.958], [8.508, 7.922, 5.648], [2.639, 4.23, 3.382], [1.609, 5.055, 1.016], [7.081, 3.64, 6.309], [4.064, 11.109, 8.432], [6.384, 0.076, 6.078], [5.249, 6.562, 10.478], [6.149, 10.717, 2.205], [4.221, 6.623, 7.69], [11.06, 3.983, 6.269], [1.6, 9.052, 10.953], [3.397, 6.82, 1.354], [5.889, 1.864, 3.81], [2.688, 10.703, 4.653], [8.859, 10.003, 7.358], [7.781, 2.898, 1.756], [1.96, 8.931, 8.292], [3.81, 9.599, 2.037], [7.104, 10.465, 9.296], [4.647, 2.287, 6.293], [2.093, 8.082, 3.852], [4.645, 8.386, 4.968], [0.567, 7.793, 1.745], [1.435, 0.193, 9.39], [1.944, 1.012, 6.659], [9.986, 9.458, 1.957], [2.825, 4.336, 8.423], [1.061, 2.115, 4.317], [7.288, 7.586, 2.637], [7.976, 4.808, 3.486], [3.801, 4.267, 10.945], [9.86, 4.901, 1.098], [8.427, 5.276, 8.606], [10.073, 7.545, 8.042], [8.436, 0.33, 1.787], [8.933, 9.455, 11.043], [8.4, 10.037, 4.019]], "Ta": [[1.761, 6.771, 0.495], [9.397, 9.712, 5.52], [0.687, 7.636, 8.861], [8.629, 6.674, 7.346], [3.449, 9.23, 3.852], [7.882, 6.533, 4.15], [0.166, 7.493, 3.651], [4.912, 10.224, 0.604], [9.373, 4.722, 10.439], [4.171, 5.379, 9.321], [10.365, 0.319, 2.012], [1.197, 4.016, 4.587], [1.069, 0.454, 5.107], [10.887, 9.066, 0.225], [3.682, 2.012, 11.134], [2.703, 10.134, 9.598], [9.072, 10.326, 9.236], [9.307, 3.743, 2.414], [6.376, 1.912, 5.587], [6.414, 6.759, 0.663], [5.882, 10.989, 7.946], [5.408, 7.525, 6.618]]}}, "structure_relaxed_by_dft": {"cubic_cell_side_angstrom": 11.185, "positions_angstrom": {"Hf": [[0.908, 4.507, 7.771], [7.3, 3.343, 8.358], [3.696, 4.704, 1.736], [6.363, 1.522, 1.931], [3.095, 2.263, 7.496], [7.799, 9.521, 1.933]], "Nb": [[0.292, 1.708, 10.059], [9.101, 3.463, 5.757]], "O": [[9.683, 0.735, 9.481], [10.513, 0.0, 5.712], [5.498, 0.841, 0.148], [5.388, 9.176, 7.265], [2.218, 6.535, 9.805], [6.299, 8.72, 0.599], [1.791, 2.167, 0.043], [7.998, 3.496, 10.221], [6.582, 1.544, 7.96], [6.237, 6.34, 5.24], [6.84, 7.232, 7.763], [5.596, 4.401, 8.648], [3.231, 0.054, 11.184], [0.375, 10.921, 3.292], [10.873, 5.207, 9.201], [9.595, 6.868, 3.44], [8.843, 5.484, 5.767], [4.524, 2.687, 1.578], [10.334, 3.808, 3.981], [0.781, 5.892, 4.351], [0.927, 2.576, 8.554], [4.329, 9.243, 10.172], [1.122, 6.46, 7.329], [2.222, 3.706, 6.128], [10.388, 2.156, 2.019], [10.674, 9.333, 9.431], [5.619, 5.424, 1.751], [11.113, 11.077, 0.393], [7.959, 6.175, 11.069], [9.143, 2.834, 7.479], [4.035, 2.149, 9.31], [10.822, 8.658, 5.073], [11.001, 7.179, 10.678], [10.433, 3.139, 10.577], [8.358, 1.965, 4.888], [8.321, 7.895, 5.589], [2.686, 4.225, 3.415], [1.638, 5.019, 1.056], [7.059, 3.627, 6.255], [3.939, 11.122, 8.252], [6.382, 0.012, 6.023], [5.19, 6.534, 10.4], [6.084, 10.642, 2.174], [4.119, 6.541, 7.627], [11.007, 3.968, 6.207], [1.602, 8.988, 10.896], [3.424, 6.805, 1.383], [5.852, 1.837, 3.804], [2.787, 10.737, 4.603], [8.733, 9.953, 7.357], [7.748, 2.879, 1.698], [1.884, 8.854, 8.226], [3.762, 9.52, 1.966], [6.974, 10.416, 9.305], [4.618, 2.211, 6.27], [2.028, 8.157, 3.896], [4.65, 8.345, 4.917], [0.569, 7.744, 1.755], [1.373, 0.2, 9.318], [1.855, 0.952, 6.651], [9.923, 9.377, 1.984], [2.843, 4.22, 8.386], [1.084, 2.072, 4.245], [7.222, 7.532, 2.585], [7.926, 4.719, 3.493], [3.8, 4.21, 10.903], [9.804, 4.932, 1.101], [8.434, 5.232, 8.488], [10.005, 7.522, 7.949], [8.371, 0.338, 1.767], [8.827, 9.385, 11.04], [8.337, 10.001, 3.963]], "Ta": [[1.786, 6.738, 0.516], [9.278, 9.696, 5.508], [0.652, 7.505, 8.781], [8.542, 6.667, 7.25], [3.463, 9.221, 3.806], [7.796, 6.471, 4.111], [0.156, 7.47, 3.671], [4.862, 10.176, 0.553], [9.346, 4.785, 10.351], [4.147, 5.334, 9.252], [10.299, 0.301, 2.037], [1.206, 3.969, 4.566], [1.074, 0.423, 5.057], [10.823, 8.995, 0.243], [3.682, 2.032, 11.09], [2.65, 10.073, 9.499], [8.946, 10.277, 9.238], [9.261, 3.723, 2.373], [6.362, 1.873, 5.579], [6.372, 6.732, 0.645], [5.804, 10.911, 7.883], [5.33, 7.441, 6.571]]}}, "run_times": ["melt and quench on the learned potential PET-MAD-S 1.6 (with VASP's single points, to correct its pressure), 6 runs (98 to 102 atoms): 5,171 to 11,004 s each on 4 vCPUs (AMD EPYC).", "r²SCAN+rVV10 relaxation in VASP, 6 runs (98 to 102 atoms): 442 to 2,519 s each on 16 vCPUs (AMD EPYC, Intel Xeon).", "r²SCAN response to a field in VASP, 4 runs (98 to 102 atoms): 1,923 to 3,002 s each on 16 vCPUs (AMD EPYC, Intel Xeon).", "r²SCAN+rVV10 force constants in VASP, 4 runs (98 to 102 atoms): 547 to 1,105 s each on 16 vCPUs (AMD EPYC, Intel Xeon).", "r²SCAN+rVV10 elastic constants in VASP, 6 runs (98 to 102 atoms): 913 to 1,992 s each on 16 vCPUs (AMD EPYC, Intel Xeon).", "HSE06 levels in VASP, 4 runs (98 to 102 atoms): 302 to 462 s each on 16 vCPUs (AMD EPYC, Intel Xeon).", "r²SCAN optical spectrum in VASP, 4 runs (98 to 102 atoms): 603 to 1,102 s each on 16 vCPUs (AMD EPYC, Intel Xeon)."]}